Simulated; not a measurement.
{"material": "amorphous ZrO₂", "defect": "Au in place of Zr", "method": "These results are calculated by density functional theory, in the hybrid HSE06 unless a key names another functional. The film is modelled by 6 periodic cells, with no surface, which were chosen from 12 for a low energy and a wide gap. First the learned potential PET-MAD-S 1.6 quenched them from the melt at about 70 K/ps, with springs to keep hot anions from pairing. r²SCAN then aged each by keeping whichever of over 100 local disturbances lowered it, and r²SCAN+rVV10 relaxed it to zero stress. Plain r²SCAN then relaxed its atoms once more. Each site is a random Zr atom of a cell. The film only relaxes about the defect, and isn't melted or annealed with it, so an impurity that was there during growth may be bonded otherwise. Our plane-wave PAW DFT code relaxed each charge at fixed volume and spin, first in r²SCAN (500 eV) from distorted starts and from the neighbouring charges' structures, and then in HSE06 (450 eV) from the best of those, at Γ. Spin–orbit coupling and zero-point motion are left out. Charged cells have Kumagai and Oba's correction, and vertical levels that of Gake et al., both in our own code, with the film's dielectric constants from perturbation theory in r²SCAN, at Γ in one to three of its cells.", "known_error": "In our tests, mostly on vacancies, H and main-group guests in oxides and nitrides, a site's thermodynamic level in HSE06 moved by 0.05 eV in VASP at the same structures (root mean square), by 0.2 in a cell four times as large, and by 0.2 with 60% more starts, which moved a mean of six sites by 0.1. Most hardly moved, and a few by 1 eV or more. Those starts moved HSE06's vertical levels by 0.4 eV, and formation energies in both HSE06 and r²SCAN by 0.2, apart from two sites in Si₃N₄. Where we compared them, HSE06's gaps of such cells lay from about 1.5 eV under measured ones (SiO₂ and AlN) to about 1 over (Nb₂O₅), so whether a level near an edge is in a real film's gap isn't settled.", "check_against_measurements": "In HSE06, eleven vertical levels in amorphous oxides were 0.9 eV from measured absorption, photoemission and detrapping energies (root mean square), which misses our bar of 0.6, though an absorption also has the attraction that these leave out. The error in a change was 1.2 eV, against 2.1 for predicting none. HSE06's thermodynamic levels in two silicate glasses failed against redox potentials in melts: under 80% of pairs were in order, and changes were worse than predicting none. A melt compensates each charge and these cells don't, and the errors follow the defect's charge, by about 1 eV for each unit.", "definitions": "A level is the Fermi level at which two relaxed charges are equal in energy, whatever barrier lies between them. A vertical level keeps the atoms of its first charge, and has no attraction between electron and hole. Each method's edges are its own highest filled and lowest empty levels of the same cell with nothing added. They can be tail states, and they and the film's own traps can lie on the miscoordinated atoms that a fast quench leaves. U is the level at which a charge gains an electron less that at which it loses one. It is given only at sites where every carrier is on or beside the defect, and the spin on the Au changes in both steps with no bond between anions made or broken, so its mean needn't be the difference of the mean levels. A carrier counts as spread if under about half of it lies in a sphere of 15 atoms' volume. So small a cell can't hold a shallow, hydrogen-like state. A state with no unpaired electron is spin-restricted. Each method has its own state of each charge, which is the lowest that it found, except that one with a spread carrier has to be 0.7 eV lower to count, and one with a carrier trapped elsewhere 0.5 eV. Charges that weren't tried can be lower, as the film itself can trap further carriers. A bond is any contact within 0.45 Å of the covalent radii's sum that no third atom bridges at over 80°. Formation energies have the Fermi level at the method's own valence edge, and exchange atoms with fcc Au and ω-Zr. They leave out what the glass itself gained, where undoing the defect shows a gain. If the Au held all the change, its formal valence would be the charge plus 4. An atom's spin or share is that in its Voronoi cell.", "charges_tried": ["0", "−1", "−2", "−3"], "site": "6 of 6", "place_angstrom": [10.35, 7.87, 5.25], "bonds_of_the_Zr_that_was_there_in_r2scan": "O at 2.08, O at 2.08, O at 2.12, O at 2.13, O at 2.14, O at 2.20, O at 2.23 Å", "the_host_cells_atoms_by_number_of_bonds_in_r2scan": {"O": {"2": 3, "3": 46, "4": 23}, "Zr": {"5": 1, "6": 15, "7": 19, "8": 1}}, "structure_before_relaxing_made_from_the_r2scan_host": {"lattice_angstrom": [[10.994, 0.081, 0.074], [0.081, 10.905, 0.126], [0.074, 0.126, 11.398]], "positions_angstrom": {"O1": [4.86, 6.27, 2.72], "O2": [1.33, 9.78, 9.16], "O3": [1.56, 4.63, 2.19], "O4": [8.63, 9.08, 5.44], "O5": [1.15, 8.59, 0.86], "O6": [3.17, 3.55, 7.18], "O7": [1.29, 1.63, 1.76], "O8": [3.25, 0.79, 4.55], "O9": [8.78, 1.88, 11.35], "O10": [1.94, 6.89, 8.3], "O11": [4.23, 0.2, 7.14], "O12": [4.74, 4.0, 4.58], "O13": [1.36, 8.25, 5.72], "O14": [10.68, 7.02, 3.38], "O15": [9.12, 9.49, 0.29], "O16": [6.85, 5.17, 5.95], "O17": [9.93, 2.84, 2.06], "O18": [4.96, 5.86, 8.53], "O19": [7.55, 9.6, 9.31], "O20": [2.74, 5.62, 5.71], "O21": [7.05, 10.8, 6.62], "O22": [7.15, 7.21, 10.56], "O23": [6.08, 8.7, 4.34], "O24": [2.41, 1.27, 8.63], "O25": [8.53, 10.79, 3.04], "O26": [8.61, 3.41, 7.22], "O27": [5.68, 0.13, 3.44], "O28": [7.58, 5.42, 1.07], "O29": [0.25, 1.06, 4.26], "O30": [7.29, 3.99, 10.38], "O31": [9.87, 10.48, 9.27], "O32": [3.7, 9.11, 5.3], "O33": [3.99, 8.4, 8.26], "O34": [10.1, 6.32, 1.08], "O35": [4.88, 6.81, 5.82], "O36": [9.74, 4.17, 11.08], "O37": [2.22, 6.03, 0.09], "O38": [5.79, 3.35, 7.77], "O39": [5.4, 1.76, 5.48], "O40": [8.26, 4.4, 3.23], "O41": [3.13, 10.69, 11.05], "O42": [10.56, 3.95, 4.82], "O43": [4.65, 7.76, 10.76], "O44": [3.84, 3.52, 2.21], "O45": [0.65, 4.57, 8.17], "O46": [1.56, 3.14, 10.99], "O47": [7.77, 1.54, 8.84], "O48": [0.28, 0.12, 0.01], "O49": [0.97, 2.34, 6.91], "O50": [8.19, 2.13, 5.07], "O51": [9.76, 0.25, 6.69], "O52": [10.43, 7.45, 10.1], "O53": [6.68, 10.76, 0.66], "O54": [9.17, 5.47, 8.89], "O55": [4.88, 5.27, 11.4], "O56": [10.93, 6.08, 6.26], "O57": [7.51, 7.74, 2.2], "O58": [3.2, 4.48, 9.71], "O59": [2.13, 3.36, 4.54], "O60": [9.99, 8.19, 7.39], "O61": [2.49, 6.91, 3.2], "O62": [8.65, 6.5, 4.8], "O63": [4.62, 2.54, 10.69], "O64": [10.85, 9.64, 4.29], "O65": [10.77, 2.22, 9.39], "O66": [2.59, 9.57, 2.97], "O67": [6.43, 2.47, 2.07], "O68": [5.2, 10.3, 9.78], "O69": [3.85, 0.82, 1.68], "O70": [1.78, 10.8, 6.7], "O71": [5.13, 8.7, 1.71], "O72": [6.96, 8.06, 7.41], "Zr73": [1.81, 3.17, 8.94], "Zr74": [4.86, 4.76, 6.45], "Zr75": [8.81, 6.31, 2.68], "Zr76": [0.59, 2.77, 3.28], "Zr77": [10.78, 2.15, 0.3], "Zr78": [8.27, 11.0, 10.63], "Zr79": [2.06, 10.68, 1.35], "Zr80": [8.59, 9.63, 7.56], "Zr81": [4.85, 0.69, 11.36], "Zr82": [5.99, 8.37, 9.26], "Zr83": [1.09, 4.3, 6.12], "Zr84": [8.92, 3.3, 9.26], "Zr85": [1.01, 6.73, 1.73], "Zr86": [5.31, 10.55, 5.5], "Zr87": [2.97, 1.64, 6.38], "Zr88": [1.74, 10.13, 4.79], "Zr89": [10.83, 6.56, 8.28], "Zr90": [9.38, 0.24, 4.6], "Zr91": [4.16, 8.17, 3.35], "Zr92": [8.58, 4.17, 5.24], "Zr93": [4.9, 2.08, 3.3], "Zr94": [6.91, 7.29, 5.61], "Zr95": [7.09, 1.93, 6.89], "Zr96": [8.93, 6.11, 10.81], "Zr97": [6.99, 9.75, 2.47], "Zr98": [0.28, 0.51, 7.99], "Zr99": [10.95, 9.33, 10.79], "Zr100": [8.01, 3.36, 1.32], "Zr101": [3.33, 10.3, 8.94], "Zr102": [2.94, 4.11, 0.49], "Zr103": [3.01, 7.53, 6.56], "Zr104": [3.26, 4.99, 3.58], "Zr105": [5.44, 4.09, 9.67], "Zr106": [3.37, 6.56, 9.74], "Zr107": [5.81, 6.78, 0.9], "Au108": [10.35, 7.87, 5.25]}}, "gap_in_hse06_ev": 5.24, "gap_in_r2scan_ev": 4.07, "levels": [{"charges": "0/−1", "above_valence_edge_in_hse06_ev": 1.04, "below_conduction_edge_in_hse06_ev": 4.2, "above_valence_edge_in_r2scan_ev": 0.69}, {"charges": "−1/−2", "above_valence_edge_in_hse06_ev": 3.23, "below_conduction_edge_in_hse06_ev": 2.01, "above_valence_edge_in_r2scan_ev": 2.45}, {"charges": "−2/−3", "above_valence_edge_in_hse06_ev": 2.89, "below_conduction_edge_in_hse06_ev": 2.35, "above_valence_edge_in_r2scan_ev": 2.02}, {"charges": "−1/−3", "above_valence_edge_in_hse06_ev": 3.06, "below_conduction_edge_in_hse06_ev": 2.18, "above_valence_edge_in_r2scan_ev": 2.23}], "vertical_levels": [{"from_charge": "0", "to_charge": "−1", "above_valence_edge_in_hse06_ev": 3.06, "below_conduction_edge_in_hse06_ev": 2.18}, {"from_charge": "−1", "to_charge": "−2", "above_valence_edge_in_hse06_ev": 4.6, "below_conduction_edge_in_hse06_ev": 0.64}, {"from_charge": "−2", "to_charge": "−1", "above_valence_edge_in_hse06_ev": 1.78, "below_conduction_edge_in_hse06_ev": 3.46}, {"from_charge": "−2", "to_charge": "−3", "above_valence_edge_in_hse06_ev": 4.65, "below_conduction_edge_in_hse06_ev": 0.59}, {"from_charge": "−3", "to_charge": "−2", "above_valence_edge_in_hse06_ev": 0.79, "below_conduction_edge_in_hse06_ev": 4.45}], "u_by_charge_in_hse06_ev": {"−1": 2.19, "−2": -0.34}, "states_in_hse06": [{"charge": "0", "unpaired_electrons": 1, "carriers": "on or beside the defect", "lowest_of_the_charges_tried_at_fermi_levels": "below 1.04 eV", "formation_energy_in_r2scan_ev": 13.02, "bonds_of_the_added_Au": "O at 1.98, O at 1.99, O at 1.99, O at 2.06, O at 2.12, O at 2.31 Å", "atoms_with_most_spin": [{"atom": "Au108", "spin": 0.42}, {"atom": "O13", "spin": 0.24, "from_the_added_atom_angstrom": 2.1, "bonds": "Zr at 1.97, Zr at 2.11, Au at 2.12 Å"}, {"atom": "O62", "spin": 0.15, "from_the_added_atom_angstrom": 2.3, "bonds": "Zr at 2.02, Zr at 2.07, Au at 2.31, Zr at 2.46 Å"}], "other_minima": [{"uncorrected_energy_over_this_in_hse06_ev": 0.64, "unpaired_electrons": 1}, {"uncorrected_energy_over_this_in_hse06_ev": 0.75, "unpaired_electrons": 3}, {"uncorrected_energy_over_this_in_hse06_ev": 1.78, "unpaired_electrons": 3}], "unpaired_electrons_tried_in_either_method": [1, 3], "starts": {"HSE06": 6, "r²SCAN": 13}, "largest_force_ev_per_angstrom": 0.016, "relaxed_positions_of_atoms_that_moved_over_0.15_angstrom": {"O4": [8.35, 9.32, 5.47], "O21": [6.91, 10.86, 6.83], "O29": [0.24, 0.79, 4.13], "O42": [10.58, 3.77, 4.83], "O56": [10.63, 5.88, 6.26], "O60": [10.07, 8.19, 7.2], "O64": [10.76, 9.41, 4.47], "Zr76": [0.58, 2.59, 3.32], "Zr90": [9.29, 0.03, 4.61], "Au108": [10.54, 7.61, 5.28]}}, {"charge": "−1", "unpaired_electrons": 0, "carriers": "on or beside the defect", "lowest_of_the_charges_tried_at_fermi_levels": "above 1.04 eV and below 3.06 eV", "formation_energy_in_r2scan_ev": 13.71, "correction_included_in_hse06_ev": 0.02, "bonds_of_the_added_Au": "O at 1.94, O at 1.96, O at 1.96, O at 1.97 Å", "unpaired_electrons_tried_in_either_method": [0, 2], "starts": {"HSE06": 1, "r²SCAN": 14}, "largest_force_ev_per_angstrom": 0.029, "relaxed_positions_of_atoms_that_moved_over_0.15_angstrom": {"O3": [1.71, 4.5, 2.15], "O4": [8.45, 9.04, 5.45], "O8": [3.21, 0.65, 4.71], "O12": [4.85, 4.21, 4.67], "O13": [1.22, 8.41, 6.22], "O14": [10.66, 6.59, 3.33], "O16": [6.87, 5.35, 6.24], "O19": [7.47, 9.73, 9.3], "O21": [7.05, 11.01, 6.54], "O23": [5.96, 8.83, 4.34], "O24": [2.58, 1.36, 8.67], "O27": [5.77, 0.43, 3.56], "O29": [0.3, 0.74, 4.22], "O30": [7.38, 4.09, 10.32], "O39": [5.14, 1.85, 5.71], "O40": [8.46, 4.45, 3.14], "O42": [10.52, 3.7, 4.9], "O44": [4.09, 3.49, 2.34], "O50": [7.32, 2.82, 4.91], "O51": [9.81, 0.12, 6.54], "O57": [7.42, 7.88, 2.15], "O60": [9.65, 8.08, 7.62], "O62": [8.39, 6.45, 4.66], "O63": [4.66, 2.6, 10.87], "O64": [11.1, 9.24, 4.05], "O67": [6.7, 2.57, 2.01], "O69": [3.79, 0.57, 1.58], "O70": [1.86, 10.79, 6.85], "O72": [6.78, 8.26, 7.41], "Zr74": [4.89, 4.88, 6.58], "Zr76": [0.59, 2.54, 3.37], "Zr85": [1.03, 6.59, 1.62], "Zr87": [3.08, 1.63, 6.5], "Zr90": [9.52, -0.46, 4.51], "Zr92": [8.54, 4.39, 5.23], "Zr93": [5.56, 2.5, 3.61], "Zr95": [6.99, 2.08, 6.9], "Zr97": [6.82, 9.86, 2.49], "Zr100": [8.24, 3.47, 1.28], "Zr102": [3.09, 3.96, 0.56], "Au108": [11.16, 7.51, 4.96]}}, {"charge": "−2", "unpaired_electrons": 1, "carriers": "on or beside the defect", "formation_energy_in_r2scan_ev": 16.16, "correction_included_in_hse06_ev": 0.19, "bonds_of_the_added_Au": "O at 2.04, O at 2.10, O at 2.13, O at 2.16 Å", "atoms_with_most_spin": [{"atom": "Au108", "spin": 0.53}, {"atom": "O64", "spin": 0.12, "from_the_added_atom_angstrom": 2.1, "bonds": "Zr at 1.95, Au at 2.13, Zr at 2.15 Å"}, {"atom": "O56", "spin": 0.11, "from_the_added_atom_angstrom": 2.2, "bonds": "Zr at 2.09, Zr at 2.15, Au at 2.16, Zr at 2.39 Å"}], "unpaired_electrons_tried_in_either_method": [1], "starts": {"HSE06": 1, "r²SCAN": 13}, "largest_force_ev_per_angstrom": 0.035, "relaxed_positions_of_atoms_that_moved_over_0.15_angstrom": {"O3": [1.75, 4.46, 2.15], "O4": [8.41, 9.07, 5.46], "O7": [1.35, 1.48, 1.76], "O8": [3.22, 0.61, 4.7], "O12": [4.85, 4.23, 4.7], "O13": [1.3, 8.39, 6.22], "O14": [10.71, 6.35, 3.28], "O16": [6.9, 5.38, 6.27], "O17": [10.1, 2.75, 2.03], "O20": [2.58, 5.64, 5.74], "O21": [7.03, 11.02, 6.56], "O23": [5.96, 8.85, 4.32], "O24": [2.55, 1.34, 8.65], "O27": [5.8, 0.46, 3.56], "O29": [0.33, 0.73, 4.23], "O30": [7.4, 4.09, 10.34], "O34": [10.05, 6.52, 0.98], "O37": [2.26, 5.88, 0.13], "O39": [5.14, 1.86, 5.72], "O40": [8.51, 4.46, 3.16], "O42": [10.51, 3.58, 4.85], "O44": [4.11, 3.48, 2.38], "O50": [7.35, 2.86, 4.95], "O51": [9.8, 0.13, 6.54], "O56": [10.45, 5.68, 6.26], "O57": [7.43, 7.89, 2.14], "O60": [9.66, 8.1, 7.58], "O62": [8.36, 6.49, 4.62], "O63": [4.67, 2.59, 10.87], "O64": [11.06, 9.25, 4.08], "O67": [6.74, 2.57, 2.02], "O69": [3.8, 0.51, 1.57], "O72": [6.76, 8.25, 7.41], "Zr74": [4.94, 4.86, 6.6], "Zr76": [0.63, 2.5, 3.36], "Zr77": [10.92, 2.07, 0.28], "Zr79": [2.09, 10.51, 1.36], "Zr83": [0.99, 4.18, 6.11], "Zr85": [1.03, 6.57, 1.64], "Zr88": [1.81, 10.04, 4.9], "Zr90": [9.53, -0.47, 4.51], "Zr92": [8.64, 4.47, 5.27], "Zr93": [5.63, 2.53, 3.65], "Zr95": [7.02, 2.08, 6.89], "Zr97": [6.83, 9.86, 2.49], "Zr100": [8.28, 3.47, 1.3], "Zr102": [3.12, 3.94, 0.58], "Au108": [11.07, 7.34, 5.02]}}, {"charge": "−3", "unpaired_electrons": 0, "carriers": "on or beside the defect", "lowest_of_the_charges_tried_at_fermi_levels": "above 3.06 eV", "formation_energy_in_r2scan_ev": 18.17, "correction_included_in_hse06_ev": 0.51, "bonds_of_the_added_Au": "O at 1.94, O at 1.98 Å", "unpaired_electrons_tried_in_either_method": [0, 2], "starts": {"HSE06": 1, "r²SCAN": 14}, "largest_force_ev_per_angstrom": 0.037, "relaxed_positions_of_atoms_that_moved_over_0.15_angstrom": {"O3": [1.81, 4.39, 2.09], "O4": [8.41, 9.17, 5.45], "O5": [1.17, 8.43, 0.78], "O7": [1.29, 1.41, 1.79], "O8": [3.2, 0.63, 4.71], "O12": [4.87, 4.21, 4.7], "O13": [1.33, 8.26, 5.9], "O14": [10.81, 5.79, 3.28], "O16": [6.89, 5.4, 6.26], "O17": [10.09, 2.79, 2.01], "O20": [2.59, 5.6, 5.74], "O21": [7.0, 11.02, 6.57], "O23": [5.98, 8.84, 4.3], "O27": [5.77, 0.45, 3.56], "O29": [0.33, 0.86, 4.34], "O34": [10.07, 6.58, 0.99], "O37": [2.26, 5.86, 0.08], "O39": [5.13, 1.86, 5.72], "O40": [8.41, 4.43, 3.17], "O41": [3.04, 10.57, 10.96], "O42": [10.45, 3.49, 4.89], "O44": [4.15, 3.45, 2.38], "O46": [1.71, 3.04, 11.01], "O50": [7.39, 2.8, 4.97], "O56": [10.35, 5.6, 6.28], "O57": [7.45, 7.87, 2.13], "O60": [9.67, 8.14, 7.53], "O61": [2.52, 6.74, 3.11], "O62": [8.36, 6.51, 4.6], "O63": [4.67, 2.57, 10.84], "O64": [10.97, 9.58, 4.1], "O66": [2.56, 9.42, 3.04], "O67": [6.73, 2.52, 1.99], "O69": [3.76, 0.5, 1.56], "O70": [1.79, 10.75, 6.85], "O72": [6.75, 8.26, 7.39], "Zr74": [4.91, 4.88, 6.59], "Zr76": [0.6, 2.53, 3.36], "Zr77": [10.92, 2.05, 0.28], "Zr79": [2.06, 10.46, 1.35], "Zr83": [0.92, 4.2, 6.09], "Zr85": [1.03, 6.43, 1.63], "Zr89": [10.72, 6.6, 8.07], "Zr90": [9.42, -0.23, 4.58], "Zr92": [8.67, 4.5, 5.31], "Zr93": [5.68, 2.52, 3.66], "Zr95": [7.0, 2.08, 6.9], "Zr97": [6.86, 9.82, 2.5], "Zr100": [8.26, 3.45, 1.28], "Zr102": [3.17, 3.92, 0.56], "Au108": [10.86, 7.65, 3.95]}}]}